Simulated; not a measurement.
{"formula": "SrGeWO6", "space_group": "P312", "property": "lattice thermal conductivity", "of": {"temperature_K": 300}, "method": {"name": "the phonons' Boltzmann equation with three-phonon, four-phonon and isotope scattering, and wave-like tunnelling between branches, on forces from r²SCAN", "program": "The DFT code, phono3py 4.13 and FourPhonon 1.3, with our own scripts for the force constants", "known_error": "In our test of r²SCAN near 300 K on 44 crystals that are bonded in three dimensions, it lay typically 13% above single crystals' measured values and 50% above polycrystals', and one in ten was off by a factor of 2."}, "notes": ["The crystal is taken as perfectly ordered, and any mixing of its elements on one kind of site, as in a solid solution, would usually lower the conductivity, and greatly if their masses differ widely.", "The conductivity is a mean over directions, for the perfect lattice as it is at 0 K, whether or not that survives to this temperature.", "The force constants were fitted to the forces in 158 randomly displaced supercells, with Born charges found by perturbation theory with r²SCAN.", "The strongest bonds set the cubic forces' share, which says little of a loosely held atom.", "The carriers' medians are weighted by the heat that each mode carries, and that of the free path needn't be the product of the other two. These medians follow whichever modes still carry the heat, so more scattering can raise them.", "Branches are counted from the lowest at each wavevector.", "The phonons' mesh has 1,089 wavevectors, and a listed mode's share of the heat is that of all its equivalent wavevectors together. The modes nearest Γ also stand for the longer waves that the mesh misses, so their shares, and those of the lowest frequencies, depend on the mesh.", "Tunnelling between branches is in the conductivity, and is left out of the shares of the heat and of the medians.", "Wavevectors q are in the reciprocal axes of the conventional cell.", "The values leave out spin–orbit coupling.", "The remaining notes are on the crystal's structure and ground state.", "In a wide-gap oxide of Ti, V, Nb, Ta, Mo or W, the gap in r²SCAN is typically 0 to 15% below the measured edge of absorption, by our tests."], "structure": {"cell": {"a": 5.102, "c": 5.355}, "sites": [["Sr", "1a", 0, 0, 0], ["Ge", "1d", "1/3", "2/3", 0.5], ["W", "1f", "2/3", "1/3", 0.5], ["O", "6l", 0.0035, 0.3885, 0.6994]], "relaxed_in": "r²SCAN", "starting_structure": "a calculated one from the Open Quantum Materials Database"}, "values": {"conductivity_W_per_m_K": 4.1, "conductivity_by_axis_W_per_m_K": {"a": 4.7, "b": 4.7, "c": 3.0}, "isotopically_pure_conductivity_W_per_m_K": 4.2, "conductivity_in_100_nm_grains_W_per_m_K": 3.0, "conductivity_by_axis_within_one_100_nm_grain_W_per_m_K": {"a": 3.5, "b": 3.5, "c": 2.1}, "frequency_below_which_heat_is_carried_in_100_nm_grains_cm-1": {"50%": 64, "90%": 161}, "percent_of_heat_by_the_lowest_three_branches_in_100_nm_grains": 72, "lattice_thermal_diffusivity_mm2_per_s": 1.8, "isochoric_heat_capacity_MJ_per_m3_K": 2.29, "heat_carriers": {"median_free_path_nm": 19, "median_speed_km_per_s": 2.6, "median_lifetime_ps": 7.5, "percent_of_heat_capacity_that_carries_half_the_heat": 1.3}, "frequency_below_which_heat_is_carried_cm-1": {"50%": 51, "90%": 137}, "percent_of_heat_by_frequency_cm-1": {"0 to 25": 4, "25 to 50": 42, "50 to 75": 24, "75 to 100": 13, "100 to 125": 6, "125 to 150": 3, "150 to 175": 3, "175 to 200": 1, "200 to 225": 1, "over 225": 5}, "percent_of_heat_by_branch": {"1": 24, "2": 28, "3": 27, "4": 8, "5": 2, "6": 2, "7 to 27": 10}, "modes_that_carry_the_most_heat": [{"branch": 3, "at": "q = (1/11, 0, 0)", "equivalent_wavevectors": 6, "frequency_cm-1": 44, "speed_km_per_s": 6.3, "lifetime_ps": 36, "percent_of_heat": 12.2}, {"branch": 2, "at": "q = (1/11, 0, 1/9)", "equivalent_wavevectors": 12, "frequency_cm-1": 28, "speed_km_per_s": 2.7, "lifetime_ps": 41, "percent_of_heat": 4.6}, {"branch": 3, "at": "q = (1/11, 0, 1/9)", "equivalent_wavevectors": 12, "frequency_cm-1": 51, "speed_km_per_s": 5.6, "lifetime_ps": 8.8, "percent_of_heat": 4.3}, {"branch": 1, "at": "q = (1/11, 0, 1/9)", "equivalent_wavevectors": 12, "frequency_cm-1": 26, "speed_km_per_s": 3.5, "lifetime_ps": 20, "percent_of_heat": 3.8}, {"branch": 3, "at": "q = (0, 0, 1/9)", "equivalent_wavevectors": 2, "frequency_cm-1": 30, "speed_km_per_s": 4.1, "lifetime_ps": 63, "percent_of_heat": 3.5}, {"branch": 2, "at": "q = (1/11, 0, 0)", "equivalent_wavevectors": 6, "frequency_cm-1": 24, "speed_km_per_s": 3.5, "lifetime_ps": 22, "percent_of_heat": 2.2}, {"branch": 4, "at": "q = (2/11, 0, 0)", "equivalent_wavevectors": 6, "frequency_cm-1": 86, "speed_km_per_s": 5.8, "lifetime_ps": 7.4, "percent_of_heat": 1.5}, {"branch": 2, "at": "q = (1/11, 1/11, 0)", "equivalent_wavevectors": 6, "frequency_cm-1": 38, "speed_km_per_s": 3.2, "lifetime_ps": 21, "percent_of_heat": 1.4}], "heat_capacity_weighted_anharmonic_linewidth_percent_of_frequency": 2.8, "cubic_forces_at_classical_thermal_displacements_percent_of_harmonic": 14, "four_phonon_percent_of_heat_carrying_phonons_scattering": 6, "tunnelling_percent_of_conductivity": 6}, "ground_state": {"method": "r²SCAN", "program": "dft", "energy_above_hull_meV_per_atom": 90, "magnetic_order": "none"}, "notes_on_the_results": {"notes": ["The conductivity would be 6% higher without four-phonon scattering, and 1% higher in the relaxation-time approximation.", "Our own correction for the longest sound waves, which phono3py's mesh samples poorly, gives 12% of the conductivity.", "The grains' walls are taken to scatter every phonon. The conductivity in grains includes 0.27 W/(m K) of tunnelling, which was calculated again with the walls' scattering added to the modes' widths. The values by axis within one grain include tunnelling.", "Tunnelling isn't calculated again for the mean values without four-phonon scattering and with one isotope of each element, but is held at 0.27 W/(m K).", "By the fitted force constants, the lowest optical mode at Γ is 72 cm⁻¹, moving the atoms mostly along c, with 54% of its kinetic energy on Ge, 31% on W and 12% on O; and the lowest mode of the waves that double the cell, at L, is 24 cm⁻¹, with 42% of its kinetic energy on Sr, 41% on W and 12% on O. Under 40 cm⁻¹ the fit can be off by tens of cm⁻¹, and can hide a weak instability. A mode can be low because its atoms are heavy, so these shares needn't show which atom is held most loosely.", "A separate calculation of its harmonic spectrum, by frozen waves, found no imaginary mode at its own wavevectors."]}, "run_times": {"this_property": ["Drawing of randomly displaced supercells: 2 s on 4 vCPUs (AMD EPYC).", "r²SCAN single point, 160 runs: from 8 s (27 atoms, 2×2×2 k-mesh) to 53 s (45 atoms, 9 k-points) on 4 vCPUs (Intel Xeon), summing to 67 min.", "r²SCAN single point, 2 runs (45 atoms, 12 k-points): 12 to 18 s each on 16 vCPUs (Intel Xeon).", "r²SCAN DFPT permittivity and Born charges with their ground state (9 atoms, 81 k-points, further k-points of its own for the field's response): 24 s on 4 vCPUs (Intel Xeon).", "phono3py and FourPhonon, phonon Boltzmann transport with three-phonon scattering and randomly sampled four-phonon processes, after a fit of force constants to given forces (9 atoms, 1,089 three-phonon q-points): 4.7 min on 16 vCPUs (AMD EPYC).", "Together these used 5.9 vCPU-hours."]}}